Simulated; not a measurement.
{"series": "Capture at the levels of Ge_C–O_C in diamond", "what_changes": "the charge", "about": "These values are gathered from the members' own records, and the series may have further members that aren't given here. A pair of members is compared in the methods that have both. The methods disagree on it if two put it in opposite orders, each by more than any stated margin, and it's otherwise too close to tell if one is within that margin. Signs are counted likewise. A percentage is null where the mean size is within the margin. Agreement between methods doesn't show that they're right.", "quantities": [{"quantity": "the level above the valence band, in eV", "methods_and_checks": ["DFT, in supercells of 120 to 224 sites, with the screened hybrid HSE06, r²SCAN with 1/ε∞ of exact exchange (DD-r²SCAN), the middle-range hybrid HISS and plain r²SCAN. Each has its own band edges and its own curves, along the line between the two charges' minima. A small v is a vacancy. HSE06's levels passed their lab check, missing 55 measured ones, mostly in Si, Ge and GaN, by 0.13 eV on average (10% of the gap), while HISS's and r²SCAN's failed it. HSE06's differences within a host missed by 0.14 eV, nearly their own mean size, its only three in oxides were about 0.4 eV too shallow, and no gate oxide or silicon nitride was checked."], "members": [{"member": "(+2/+1)", "note": "Its own record has further notes. It's outside the gap in r²SCAN.", "HSE06": 0.25, "DD-r²SCAN": 0.25, "HISS": 0.41, "r²SCAN": -0.21}, {"member": "(+1/0)", "note": "Its own record has further notes.", "HSE06": 2.1, "DD-r²SCAN": 2.34, "HISS": 2.59, "r²SCAN": 1.69}, {"member": "(0/-1)", "note": "-1 is never the stable charge if another defect of the same atoms counts at -2. Its own record has further notes.", "HSE06": 3.67, "DD-r²SCAN": 3.63, "HISS": 4.07, "r²SCAN": 2.96}], "agreement": {"margin": 0.03, "all methods": {"on_each_member's_sign": {"agree": 2}, "on_each_pair's_order": {"agree": 3, "disagree": 0}}, "DD-r²SCAN against HSE06": {"on_each_member's_sign": {"agree": 3, "disagree": 0}, "on_each_pair's_order": {"agree": 3, "disagree": 0}, "mean_difference": 0.0667, "mean_absolute_difference_as_percent_of_the_mean_size": 4.7, "mean_absolute_difference_in_changes_between_members_as_percent_of_their_mean_size": 8.2}, "HISS against HSE06": {"on_each_member's_sign": {"agree": 3, "disagree": 0}, "on_each_pair's_order": {"agree": 3, "disagree": 0}, "mean_difference": 0.35, "mean_absolute_difference_as_percent_of_the_mean_size": 17.4, "mean_absolute_difference_in_changes_between_members_as_percent_of_their_mean_size": 9.6}, "r²SCAN against HSE06": {"on_each_member's_sign": {"agree": 2}, "on_each_pair's_order": {"agree": 3, "disagree": 0}, "mean_difference": -0.527, "mean_absolute_difference_as_percent_of_the_mean_size": 26.2, "mean_absolute_difference_in_changes_between_members_as_percent_of_their_mean_size": 8.8}}}, {"quantity": "the mean of the two charges' relaxation energies, in eV", "methods_and_checks": ["DFT, in supercells of 120 to 224 sites, with the screened hybrid HSE06, r²SCAN with 1/ε∞ of exact exchange (DD-r²SCAN), the middle-range hybrid HISS and plain r²SCAN. Each has its own band edges and its own curves, along the line between the two charges' minima. A small v is a vacancy. These missed their lab check: 20 in HSE06, mostly in GaN, were too large by 0.17 eV on average (53% of their mean), as an offset and not a factor, though changes within a host were good to 28%."], "members": [{"member": "(+2/+1)", "note": "Its own record has further notes.", "HSE06": 0.8, "DD-r²SCAN": 0.82, "HISS": 1.05, "r²SCAN": 0.63}, {"member": "(+1/0)", "note": "Its own record has further notes.", "HSE06": 0.94, "DD-r²SCAN": 0.99, "HISS": 1.07, "r²SCAN": 0.86}, {"member": "(0/-1)", "note": "-1 is never the stable charge if another defect of the same atoms counts at -2. Its own record has further notes.", "HSE06": 1.45, "DD-r²SCAN": 1.51, "HISS": 1.75, "r²SCAN": 1.25}], "agreement": {"margin": 0.03, "all methods": {"on_each_member's_sign": {"agree": 3, "disagree": 0}, "on_each_pair's_order": {"agree": 2, "disagree": 0}}, "DD-r²SCAN against HSE06": {"on_each_member's_sign": {"agree": 3, "disagree": 0}, "on_each_pair's_order": {"agree": 3, "disagree": 0}, "mean_difference": 0.0433, "mean_absolute_difference_as_percent_of_the_mean_size": 4.1, "mean_absolute_difference_in_changes_between_members_as_percent_of_their_mean_size": 6.2}, "HISS against HSE06": {"on_each_member's_sign": {"agree": 3, "disagree": 0}, "on_each_pair's_order": {"agree": 2, "disagree": 0}, "mean_difference": 0.227, "mean_absolute_difference_as_percent_of_the_mean_size": 21.3, "mean_absolute_difference_in_changes_between_members_as_percent_of_their_mean_size": 26.2}, "r²SCAN against HSE06": {"on_each_member's_sign": {"agree": 3, "disagree": 0}, "on_each_pair's_order": {"agree": 3, "disagree": 0}, "mean_difference": -0.15, "mean_absolute_difference_as_percent_of_the_mean_size": 14.1, "mean_absolute_difference_in_changes_between_members_as_percent_of_their_mean_size": 18.5}}}, {"quantity": "the classical barrier to capturing a hole, in eV, where the level is in the gap and the curves give one under 2.5", "methods_and_checks": ["DFT, in supercells of 120 to 224 sites, with the screened hybrid HSE06, r²SCAN with 1/ε∞ of exact exchange (DD-r²SCAN), the middle-range hybrid HISS and plain r²SCAN. Each has its own band edges and its own curves, along the line between the two charges' minima. A small v is a vacancy. These missed their lab check: half of 16 in HSE06 were 0.12 to 2.3 eV where the measured activation energy is under 0.09, so a high one doesn't show that the real capture is slow."], "members": [{"member": "(+2/+1)", "note": "Its own record has further notes.", "HSE06": 0.06, "DD-r²SCAN": 0.06, "HISS": 0.02}, {"member": "(+1/0)", "note": "Its own record has further notes. HSE06's is 0.2 to 0.5, by where the extension begins. r²SCAN's rests on an extended curve. In HSE06 the range of the hole's barrier includes an extension from a point at which two orbitals seem to mix, which tends to be too high.", "r²SCAN": 0.09}, {"member": "(0/-1)", "note": "-1 is never the stable charge if another defect of the same atoms counts at -2. Its own record has further notes. HSE06's is not found, as the level stops moving."}]}]}